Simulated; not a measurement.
{"material": "amorphous Ge₂₆Se₅₀Te₂₄", "nominal_atomic_percent": {"Ge": 26.0, "Se": 50.0, "Te": 24.0}, "how_its_cells_were_made": "A learned potential (a NEP) cooled 6 melts of about 100 atoms (starting temperature 1200 K) at 0.7 K/ps, under 0.3 GPa, and another, PET-MAD, annealed them. VASP, in r²SCAN+rVV10 without spin, then relaxed each glass's atoms and volume at 0 K. The melts were cooled under a load, which was chosen to bring six trial glasses near their measured densities. So fast a quench leaves more disorder than a real glass has, and the composition may really crystallise or unmix.", "cell": "Number 6 of 6. One cell's values scatter about the glass's.", "atoms_in_the_cell": {"Ge": 26, "Se": 50, "Te": 24}, "structure": {"method": "A learned potential's quench, last relaxed in r²SCAN+rVV10 by our DFT code.", "cubic_cell_side_angstrom": 14.735, "positions_angstrom": {"Ge": [[10.06, 9.42, 13.69], [6.58, 8.86, 5.1], [9.01, 12.15, 0.62], [2.24, 9.42, 12.7], [14.36, 0.52, 11.87], [4.66, 6.59, 7.14], [12.1, 11.99, 8.21], [6.18, 4.47, 12.74], [12.2, 4.17, 1.33], [5.93, 11.43, 7.5], [5.63, 6.67, 10.08], [13.7, 2.57, 8.82], [5.6, 0.15, 8.42], [2.44, 0.5, 13.88], [11.34, 8.91, 10.12], [3.3, 0.37, 5.09], [3.44, 5.9, 2.5], [8.88, 6.69, 11.61], [4.19, 7.61, 14.16], [0.34, 12.39, 13.94], [1.94, 13.39, 2.36], [6.02, 3.65, 7.47], [0.1, 9.85, 9.5], [11.71, 0.4, 6.36], [4.56, 11.88, 4.2], [0.43, 4.85, 2.11]], "Se": [[4.49, 9.82, 13.32], [3.8, 11.4, 6.41], [4.35, 7.93, 5.23], [3.93, 1.57, 12.3], [5.19, 14.18, 4.02], [3.56, 0.9, 7.4], [7.4, 13.76, 1.37], [10.05, 7.05, 13.64], [12.03, 12.8, 6.0], [1.45, 0.39, 10.31], [6.13, 13.54, 13.99], [2.38, 13.04, 12.98], [0.36, 1.63, 13.86], [0.91, 8.69, 7.54], [5.69, 11.19, 9.83], [14.35, 12.09, 8.95], [9.96, 10.31, 11.44], [3.78, 4.4, 7.06], [11.43, 9.74, 7.9], [3.81, 8.1, 1.7], [14.54, 13.22, 1.38], [13.86, 1.37, 6.76], [6.39, 2.2, 9.36], [13.36, 13.17, 12.48], [13.82, 2.96, 2.62], [3.95, 7.91, 8.97], [6.9, 5.92, 8.01], [12.57, 4.67, 8.88], [3.01, 11.28, 2.5], [12.58, 1.6, 10.71], [10.26, 6.84, 9.7], [3.44, 0.22, 1.27], [2.19, 10.34, 10.54], [8.28, 4.42, 11.55], [13.52, 8.59, 11.02], [7.96, 7.26, 4.18], [6.55, 10.72, 3.62], [7.02, 8.15, 11.26], [6.04, 6.13, 14.46], [4.51, 4.88, 11.09], [2.81, 2.44, 4.1], [2.44, 4.45, 0.87], [7.36, 9.55, 7.22], [2.18, 7.06, 13.0], [10.06, 13.25, 13.55], [0.51, 10.04, 14.18], [5.44, 5.12, 3.54], [8.0, 10.13, 14.66], [1.31, 13.91, 4.62], [13.54, 6.09, 0.87]], "Te": [[13.02, 6.15, 6.83], [9.74, 3.75, 7.06], [11.47, 3.06, 13.84], [1.37, 2.85, 9.7], [9.0, 13.69, 3.98], [9.57, 1.45, 0.29], [1.47, 6.05, 4.17], [10.76, 11.75, 2.5], [10.29, 6.61, 6.05], [10.8, 1.04, 3.97], [8.1, 3.6, 1.29], [10.05, 0.94, 8.3], [7.34, 13.55, 7.09], [6.15, 1.97, 13.53], [13.55, 8.43, 3.91], [10.76, 8.58, 4.06], [5.09, 2.69, 2.94], [10.1, 4.88, 2.74], [7.62, 2.99, 5.5], [4.98, 13.53, 10.65], [10.55, 13.29, 9.8], [7.89, 13.4, 12.06], [0.06, 10.15, 5.66], [12.04, 10.02, 0.46]]}}, "density": {"method": "The volume that VASP's r²SCAN+rVV10 gave after the learned potential's quench.", "known_error": "It was about 4% under the measured density in 32 chalcogenide glasses and films.", "g_per_cm3": 4.62}, "thermal_conductivity": {"method": "Calculated by the harmonic theory of Allen and Feldman, in r²SCAN+rVV10 without spin, by our plane-wave PAW DFT code. That relaxed the cell's atoms again at its volume, to 0.003 eV/Å, and found its force constants by perturbation theory, at 300 eV and Γ. They were interpolated to 4×4×4 wavevectors. The long-ranged forces of the Born charges are left out in this cell, where the filled and empty levels at that k-point, which may be a defect's, lie within 0.5 eV, and the levels there are smeared by 0.05 eV. A mode's diffusivity sums its couplings to the others by the heat flux, and we gave that sum's delta function a Gaussian's standard deviation of 0.35 meV, which is four spacings of the lower half of the modes. The modes have Bose–Einstein statistics, and the structure is frozen at every temperature. Anharmonicity, the long free paths of sound waves, any electrons' heat and a film's interfaces are left out.", "known_error": "It usually reads low, and it failed its check on changes. For about 35 chalcogenide glasses and films at room temperature, it gave a median of about 0.75 of the measured value, and 0.6 to 1.15 for eight in ten. Most bulk selenides read about 0.7, as did Ge₂Sb₂Te₅, the best-measured film, while one laboratory's films and two Te-rich glasses mostly read high. It followed the changes among bulk Ge–Ga–Se glasses, but among like tellurides it did worse than assuming none. Other temperatures are unchecked, and many such glasses soften or crystallise below 600 K.", "at_300_k_w_per_m_k": 0.134, "along_x_y_and_z_at_300_k_w_per_m_k": [0.116, 0.156, 0.13], "by_temperature_w_per_m_k": {"100 K": 0.123, "150 K": 0.129, "200 K": 0.132, "250 K": 0.133, "300 K": 0.134, "400 K": 0.135, "500 K": 0.135, "600 K": 0.135}}, "run_times": ["r²SCAN+rVV10 relaxation, perturbation theory and Allen–Feldman sums in our DFT code (100 atoms): 1,204 s on 16 vCPUs (AMD EPYC)."]}